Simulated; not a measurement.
{"formula": "Sc12NbC7", "space_group": "R-3", "property": "relaxed structure and formation energy", "method": {"name": "r²SCAN", "program": "dft", "known_error": "On alloys and other crystals with few anions or none in our tests, it missed measured formation enthalpies by 0.05 eV per atom and volumes by 1.5% on average. Its competing phases and elements may have used any of our builds. Put on one zero, their energies agreed within 0.13 meV per atom in nine of ten, but about one magnetic run in fifty ended in another state."}, "notes": ["A learned potential took the relaxation's first steps, and DFT finished it. No distortion of lower symmetry was looked for, except any that an order of spins or orbitals brings, so the crystal may be unstable against one.", "The hull is built from a list of measured and predicted phases of these elements, in the same method. Most of those were relaxed by a learned potential and then loosely by DFT, which in a few left the potential's cell as it was.", "In our tests the cohesive energies of 22 transition metals missed by 0.4 eV per atom on average, and a compound carries its elements' errors in proportion.", "The states at the Fermi level are averaged over about 0.1 eV.", "A label such as Sc1 counts that element's sites, in the structure's order.", "The formation energy is relative to hcp Sc (ferromagnetic in r²SCAN, unlike the real metal; the moments lower that metal by about 40 meV per Sc atom), bcc Nb and graphite.", "Our list of phases has no other structure of this formula, so none was compared."], "values": {"formation_energy_eV_per_atom": -0.584, "energy_above_hull_meV_per_atom": 29, "cohesive_energy_eV_per_atom": 5.99, "band_gap_eV": 0.0, "states_at_fermi_level_per_eV_per_atom": 0.52, "unenhanced_sommerfeld_coefficient_mJ_per_K2_per_mol_of_atoms": 1.22, "density_g_per_cm3": 3.6, "volume_Å3_per_atom": 16.54, "magnetic_order": "none", "dimensions_of_bonding": 3, "is_polar": false, "nearest_neighbours_Å": {"Sc–C": 2.23, "Nb–C": 2.31}, "neighbours": {"Sc1": "3 C (1 at 2.23, 1 at 2.33 and 1 at 2.34 Å), 11 Sc at 3.14 to 3.50 Å and 1 Nb at 3.25 Å", "Sc2": "3 C (1 at 2.25, 1 at 2.27 and 1 at 2.29 Å), 11 Sc at 3.08 to 3.52 Å and 1 Nb at 3.18 Å", "Nb": "6 C at 2.31 Å and 12 Sc (6 at 3.18 and 6 at 3.25 Å) [NbC₆ octahedron]", "C1": "6 Sc at 2.27 Å", "C2": "5 Sc at 2.23 to 2.34 Å and 1 Nb at 2.31 Å"}, "lowest_mixture_of_other_formulas": [{"formula": "Sc2C", "space_group": "R-3m", "share_of_atoms": 0.75, "formation_energy_eV_per_atom": -0.579, "structure_is_by_analogy": true}, {"formula": "Sc2NbC2", "space_group": "P-3m1", "share_of_atoms": 0.25, "formation_energy_eV_per_atom": -0.716, "structure_is_from": "our own calculations"}], "energy_above_that_mixture_meV_per_atom": 29}, "structure": {"cell": {"a": 11.9, "c": 8.09}, "sites": [["Sc", "18f", 0.0298, 0.4425, 0.6577], ["Sc", "18f", 0.049, 0.8814, 0.3259], ["Nb", "3a", 0, 0, 0], ["C", "3b", 0, 0, 0.5], ["C", "18f", 0.0497, 0.8712, 0.8376]], "relaxed_in": "r²SCAN", "before_relaxation": {"source": "a calculated one from the Alexandria database", "space_group": "R-3", "cell": {"a": 11.92, "c": 8.094}, "sites": [["Sc", "18f", 0.0301, 0.4429, 0.6577], ["Sc", "18f", 0.0485, 0.8809, 0.3259], ["Nb", "3a", 0, 0, 0], ["C", "3b", 0, 0, 0.5], ["C", "18f", 0.0495, 0.8702, 0.8366]]}}, "notes_on_the_results": {"notes": ["Through its 3 C, Sc1 shares edges with 1 Sc and 1 Nb, and corners with 10 Sc (Sc–C–Sc 91 to 177°) and 1 Nb. Through its 3 C, Sc2 shares edges with 2 Sc and 1 Nb, and corners with 9 Sc (Sc–C–Sc 91 to 180°). Through its 6 C, Nb shares edges with 12 Sc, and corners with 6 Sc.", "The relaxed crystal is itself among the listed phases, one from Alexandria.", "No lower state came from starting with parallel spins."]}, "run_times": {"relaxation_and_ground_state": ["The learned potential PET-MAD, first guess at the structure, which DFT may not use (20 atoms): 11 s on 4 vCPUs (AMD EPYC).", "r²SCAN single point (20 atoms, 3×3×3 k-mesh, spin-polarised): 24 s on 4 vCPUs (AMD EPYC).", "r²SCAN single point, 4 runs (20 atoms): from 8 s (5×5×5 k-mesh, light settings) to 14 s (5×5×5 k-mesh, spin-polarised, light settings) on 16 vCPUs (AMD EPYC), summing to 43 s.", "r²SCAN relaxation (20 atoms, 5×5×5 k-mesh, 4 steps): 12 s on 16 vCPUs (AMD EPYC).", "r²SCAN single point with band energies (20 atoms, 162 k-points, bands at 149 k-points): 24 s on 16 vCPUs (AMD EPYC).", "Together these used 23 vCPU-minutes."]}}